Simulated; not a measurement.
{"material": "monolayer PbI₂ on Ti(10-10)", "family": "contacts to monolayer semiconductors", "design": {"channel": "PbI2", "contact": "Ti", "face": "(10-10)"}, "system": "monolayer PbI₂ on Ti(10-10)", "channel": "PbI₂", "contact": "Ti", "contact_structure": "hcp", "contact_face": "(10-10)", "method": "One unstrained sheet on a slab of the contact, relaxed in r²SCAN+rVV10 by our DFT code, with 0.1 eV of Gaussian smearing, from a structure that the learned potential PET-MAD had chosen and relaxed. The Fermi level and the electrostatic potential are from r²SCAN+rVV10 single points in our DFT code. The work of separation is from r²SCAN+rVV10 single points on the whole and its two parts, in our DFT code. The free sheet's HSE06 band edges, from our DFT code, with spin–orbit shifts from HSE06 runs with and without the coupling in our DFT code, are placed by the electrostatic potential at the sheet's innermost atoms. The values are the cells' weighted mean. The check against measurements used spin–orbit shifts from r²SCAN+rVV10 in VASP, and wasn't repeated with the shifts that are used here.", "check_against_measurements": {"summary": "Against published spectra of 18 monolayers on clean conductors (such as those of Bruix et al.), hole barriers were 0.20 eV off (root mean square, and 0.64 at worst), and the change from one channel to another 0.13 eV off, while three monolayer transistors' electron barriers (Xing et al. and Liu et al.) were 0.16 to 0.63 eV under the calculated ones. The change from one contact to another is much less sure: in those spectra it was 0.23 eV off, no better than predicting no change (0.20), and in devices, mostly of thicker flakes that were calculated as one sheet, it was 0.34 eV off against 0.42, a gain that rests on one laboratory's series, with only 5 of 14 large calculated changes measured at half their size or more. One more measured contact gave no result, as its relaxation didn't settle. A later comparison, with one spectrum each of MoSSe, WSSe, PtTe₂, phosphorene, arsenene and PbI₂ (such as that of Sakano et al.), was worse: their hole barriers were 0.38 eV off (0.73 for phosphorene), and a change of channel 0.41 eV, against 0.73 for predicting none. Beyond those, only the dichalcogenides of Mo and W, PtSe₂, InSe and GaSe were compared. The other properties, the metallic compounds and most of the other contacts weren't.", "properties": {"electron barrier": {"bar": "missed, with an error of 0.23 eV in a change of contact in spectra, against 0.20 for predicting no change, though it met the bar in devices and, over all the spectra, for a change of channel", "least_change_taken_as_resolved": "0.45 eV"}, "hole barrier": {"bar": "missed, with an error of 0.23 eV in a change of contact in spectra, against 0.20 for predicting no change, though it met the bar in devices and, over all the spectra, for a change of channel", "least_change_taken_as_resolved": "0.45 eV"}}, "failed": {"a barrier's change between two contacts, against spectra": "an error in a change of 0.23 eV, against a bar of 0.40 and 0.20 for predicting no change, though it beat that against devices"}}, "limits": "This is an ideal, clean and static contact to an undoped sheet, unlike a metal that is evaporated straight onto one. The free sheet's edges are moved rigidly, which leaves out the contact's screening of the gap and the mixing of their states. Barriers read from transistors can be far lower. Only pure Fe, Co and Ni have spin, and no charge density wave is looked for, though a contact's free top layer can relax into one. The sheet can shift one thin slab's work function by up to about 0.3 eV.", "caution": "Some of these results are doubtful; see the notes after them.", "definitions": "The electron barrier is the sheet's conduction edge less the Fermi level, and the hole barrier the Fermi level less its valence edge. The spacing is between the two facing planes of atoms. The work of separation parts the two without letting either relax.", "free_sheet": {"structure": "1T", "lattice_A": [4.556, 4.556], "ionisation_energy_eV": 6.732, "electron_affinity_eV": 4.278}, "values": {"electron_barrier_eV": 0.58, "hole_barrier_eV": 1.874, "work_function_of_slab_underside_eV": 3.946, "vacuum_level_change_on_adding_sheet_eV": 0.417, "rigid_work_of_separation_J_per_m2": 2.251, "spacing_between_outer_planes_A": 2.272}, "cells": [{"contact_thickness": "8 planes", "contact_strains": [0.0107, -0.0151], "area_A2": 107.84, "weight": 0.5, "values": {"electron_barrier_eV": 0.559, "hole_barrier_eV": 1.895, "work_function_of_slab_underside_eV": 3.932, "vacuum_level_change_on_adding_sheet_eV": 0.409, "rigid_work_of_separation_J_per_m2": 2.251, "spacing_between_outer_planes_A": 2.278}, "largest_force_eV_per_A": 0.035, "structure_from_learned_potential": {"cell_A": [[4.556, 0.0, 0.0], [0.0, 23.672, 0.0], [0.0, 0.0, 29.681]], "symbols": ["I", "Pb", "I", "I", "Pb", "I", "I", "Pb", "I", "I", "Pb", "I", "I", "Pb", "I", "I", "Pb", "I", "Ti", "Ti", "Ti", "Ti", "Ti", "Ti", "Ti", "Ti", "Ti", "Ti", "Ti", "Ti", "Ti", "Ti", "Ti", "Ti", "Ti", "Ti", "Ti", "Ti", "Ti", "Ti", "Ti", "Ti", "Ti", "Ti", "Ti", "Ti", "Ti", "Ti", "Ti", "Ti", "Ti", "Ti", "Ti", "Ti", "Ti", "Ti", "Ti", "Ti", "Ti", "Ti", "Ti", "Ti", "Ti", "Ti", "Ti", "Ti", "Ti", "Ti", "Ti", "Ti", "Ti", "Ti", "Ti", "Ti", "Ti", "Ti", "Ti", "Ti", "Ti", "Ti", "Ti", "Ti"], "positions_A": [[2.633, 20.756, 21.656], [2.305, 25.06, 20.134], [5.021, 22.435, 17.813], [4.595, 24.605, 22.11], [6.571, 28.187, 20.454], [8.809, 27.727, 17.867], [4.288, 28.762, 22.681], [4.066, 30.857, 20.407], [6.166, 31.065, 17.365], [6.463, 32.595, 21.632], [6.79, 36.859, 20.13], [8.659, 34.298, 17.804], [4.505, 36.463, 22.12], [2.52, 40.019, 20.445], [4.868, 39.572, 17.895], [4.825, 40.648, 22.661], [5.048, 42.73, 20.379], [7.511, 42.887, 17.36], [0.061, -0.017, 15.412], [0.003, 2.924, 15.357], [0.126, 5.857, 15.47], [0.093, 8.893, 15.475], [-0.021, 11.842, 15.41], [0.016, 14.784, 15.376], [-0.1, 17.695, 15.473], [-0.077, 20.732, 15.482], [2.281, 22.176, 14.425], [2.292, 1.438, 14.394], [2.293, 4.39, 14.404], [2.378, 7.356, 14.533], [2.292, 10.36, 14.425], [2.274, 13.308, 14.407], [2.268, 16.25, 14.409], [2.194, 19.206, 14.543], [0.0, 22.193, 12.94], [0.0, 1.48, 12.94], [0.0, 4.438, 12.94], [0.0, 7.398, 12.94], [0.0, 10.357, 12.94], [0.0, 13.316, 12.94], [0.0, 16.275, 12.94], [0.0, 19.234, 12.94], [2.278, 20.713, 11.962], [2.278, 23.672, 11.962], [2.278, 2.959, 11.962], [2.278, 5.918, 11.962], [2.278, 8.877, 11.962], [2.278, 11.836, 11.962], [2.278, 14.795, 11.962], [2.278, 17.754, 11.962], [0.0, 20.713, 10.302], [0.0, 0.0, 10.302], [0.0, 2.959, 10.302], [0.0, 5.918, 10.302], [0.0, 8.877, 10.302], [0.0, 11.836, 10.302], [0.0, 14.795, 10.302], [0.0, 17.754, 10.302], [2.278, 19.234, 9.422], [2.278, 22.193, 9.422], [2.278, 1.48, 9.422], [2.278, 4.438, 9.422], [2.278, 7.398, 9.422], [2.278, 10.357, 9.422], [2.278, 13.316, 9.422], [2.278, 16.275, 9.422], [0.0, 19.234, 7.844], [0.0, 22.193, 7.844], [0.0, 1.48, 7.844], [0.0, 4.438, 7.844], [0.0, 7.398, 7.844], [0.0, 10.357, 7.844], [0.0, 13.316, 7.844], [0.0, 16.275, 7.844], [2.278, 17.754, 7.0], [2.278, 20.713, 7.0], [2.278, 23.672, 7.0], [2.278, 2.959, 7.0], [2.278, 5.918, 7.0], [2.278, 8.877, 7.0], [2.278, 11.836, 7.0], [2.278, 14.795, 7.0]]}, "structure_after_dft": {"cell_A": [[4.556, 0.0, 0.0], [0.0, 23.672, 0.0], [0.0, 0.0, 29.681]], "symbols": ["I", "Pb", "I", "I", "Pb", "I", "I", "Pb", "I", "I", "Pb", "I", "I", "Pb", "I", "I", "Pb", "I", "Ti", "Ti", "Ti", "Ti", "Ti", "Ti", "Ti", "Ti", "Ti", "Ti", "Ti", "Ti", "Ti", "Ti", "Ti", "Ti", "Ti", "Ti", "Ti", "Ti", "Ti", "Ti", "Ti", "Ti", "Ti", "Ti", "Ti", "Ti", "Ti", "Ti", "Ti", "Ti", "Ti", "Ti", "Ti", "Ti", "Ti", "Ti", "Ti", "Ti", "Ti", "Ti", "Ti", "Ti", "Ti", "Ti", "Ti", "Ti", "Ti", "Ti", "Ti", "Ti", "Ti", "Ti", "Ti", "Ti", "Ti", "Ti", "Ti", "Ti", "Ti", "Ti", "Ti", "Ti"], "positions_A": [[2.648, 20.928, 21.66], [2.311, 25.259, 19.406], [4.844, 22.49, 17.866], [4.586, 24.644, 21.367], [6.79, 28.323, 20.32], [9.016, 27.771, 17.911], [4.526, 28.839, 22.468], [3.985, 31.146, 20.311], [6.204, 31.09, 17.384], [6.465, 32.768, 21.657], [6.801, 37.095, 19.397], [8.811, 34.313, 17.858], [4.526, 36.483, 21.36], [2.324, 40.158, 20.312], [4.658, 39.621, 17.899], [4.587, 40.675, 22.46], [5.131, 42.982, 20.307], [7.461, 42.933, 17.383], [0.055, 0.036, 15.432], [-0.003, 2.916, 15.41], [0.165, 5.876, 15.461], [0.134, 8.922, 15.458], [-0.055, 11.871, 15.432], [0.005, 14.754, 15.402], [-0.164, 17.719, 15.459], [-0.134, 20.764, 15.46], [2.276, 22.211, 14.483], [2.291, 1.476, 14.54], [2.298, 4.425, 14.486], [2.346, 7.393, 14.621], [2.28, 10.371, 14.484], [2.266, 13.312, 14.542], [2.259, 16.266, 14.485], [2.209, 19.237, 14.621], [0.0, 22.193, 12.936], [0.0, 1.48, 12.936], [0.0, 4.438, 12.936], [0.0, 7.398, 12.936], [0.0, 10.357, 12.936], [0.0, 13.316, 12.936], [0.0, 16.275, 12.936], [0.0, 19.234, 12.936], [2.278, 20.713, 12.048], [2.278, 23.672, 12.048], [2.278, 2.959, 12.048], [2.278, 5.918, 12.048], [2.278, 8.877, 12.048], [2.278, 11.836, 12.048], [2.278, 14.795, 12.048], [2.278, 17.754, 12.048], [0.0, 20.713, 10.386], [0.0, 0.0, 10.386], [0.0, 2.959, 10.386], [0.0, 5.918, 10.386], [0.0, 8.877, 10.386], [0.0, 11.836, 10.386], [0.0, 14.795, 10.386], [0.0, 17.754, 10.386], [2.278, 19.234, 9.526], [2.278, 22.193, 9.526], [2.278, 1.48, 9.526], [2.278, 4.438, 9.526], [2.278, 7.398, 9.526], [2.278, 10.357, 9.526], [2.278, 13.316, 9.526], [2.278, 16.275, 9.526], [0.0, 19.234, 7.884], [0.0, 22.193, 7.884], [0.0, 1.48, 7.884], [0.0, 4.438, 7.884], [0.0, 7.398, 7.884], [0.0, 10.357, 7.884], [0.0, 13.316, 7.884], [0.0, 16.275, 7.884], [2.278, 17.754, 7.057], [2.278, 20.713, 7.057], [2.278, 23.672, 7.057], [2.278, 2.959, 7.057], [2.278, 5.918, 7.057], [2.278, 8.877, 7.057], [2.278, 11.836, 7.057], [2.278, 14.795, 7.057]]}}, {"contact_thickness": "10 planes", "contact_strains": [0.0107, -0.0151], "area_A2": 107.84, "weight": 0.5, "values": {"electron_barrier_eV": 0.6, "hole_barrier_eV": 1.854, "work_function_of_slab_underside_eV": 3.96, "vacuum_level_change_on_adding_sheet_eV": 0.424, "rigid_work_of_separation_J_per_m2": 2.251, "spacing_between_outer_planes_A": 2.267}, "largest_force_eV_per_A": 0.03, "structure_from_learned_potential": {"cell_A": [[4.556, 0.0, 0.0], [0.0, 23.672, 0.0], [0.0, 0.0, 32.237]], "symbols": ["I", "Pb", "I", "I", "Pb", "I", "I", "Pb", "I", "I", "Pb", "I", "I", "Pb", "I", "I", "Pb", "I", "Ti", "Ti", "Ti", "Ti", "Ti", "Ti", "Ti", "Ti", "Ti", "Ti", "Ti", "Ti", "Ti", "Ti", "Ti", "Ti", "Ti", "Ti", "Ti", "Ti", "Ti", "Ti", "Ti", "Ti", "Ti", "Ti", "Ti", "Ti", "Ti", "Ti", "Ti", "Ti", "Ti", "Ti", "Ti", "Ti", "Ti", "Ti", "Ti", "Ti", "Ti", "Ti", "Ti", "Ti", "Ti", "Ti", "Ti", "Ti", "Ti", "Ti", "Ti", "Ti", "Ti", "Ti", "Ti", "Ti", "Ti", "Ti", "Ti", "Ti", "Ti", "Ti", "Ti", "Ti", "Ti", "Ti", "Ti", "Ti", "Ti", "Ti", "Ti", "Ti", "Ti", "Ti", "Ti", "Ti", "Ti", "Ti", "Ti", "Ti"], "positions_A": [[2.635, 20.728, 24.174], [2.299, 24.984, 22.727], [4.931, 22.487, 20.396], [4.597, 24.54, 24.715], [6.561, 28.138, 23.017], [8.837, 27.681, 20.448], [4.289, 28.722, 25.237], [4.042, 30.819, 22.955], [6.158, 31.053, 19.912], [6.448, 32.581, 24.158], [6.793, 36.804, 22.73], [8.686, 34.33, 20.378], [4.507, 36.413, 24.725], [2.516, 39.968, 23.01], [4.837, 39.527, 20.475], [4.791, 40.617, 25.213], [5.035, 42.684, 22.922], [7.51, 42.88, 19.921], [0.04, -0.026, 17.956], [0.009, 2.924, 17.92], [0.112, 5.843, 18.032], [0.091, 8.908, 18.035], [-0.025, 11.838, 17.965], [0.02, 14.769, 17.942], [-0.104, 17.681, 18.038], [-0.086, 20.749, 18.051], [2.274, 22.17, 16.953], [2.291, 1.439, 16.928], [2.293, 4.384, 16.943], [2.378, 7.364, 17.076], [2.29, 10.363, 16.955], [2.277, 13.301, 16.941], [2.27, 16.236, 16.95], [2.19, 19.204, 17.081], [0.0, 22.193, 15.495], [0.0, 1.48, 15.495], [0.0, 4.438, 15.495], [0.0, 7.398, 15.495], [0.0, 10.357, 15.495], [0.0, 13.316, 15.495], [0.0, 16.275, 15.495], [0.0, 19.234, 15.495], [2.278, 20.713, 14.486], [2.278, 23.672, 14.486], [2.278, 2.959, 14.486], [2.278, 5.918, 14.486], [2.278, 8.877, 14.486], [2.278, 11.836, 14.486], [2.278, 14.795, 14.486], [2.278, 17.754, 14.486], [0.0, 20.713, 12.848], [0.0, 0.0, 12.848], [0.0, 2.959, 12.848], [0.0, 5.918, 12.848], [0.0, 8.877, 12.848], [0.0, 11.836, 12.848], [0.0, 14.795, 12.848], [0.0, 17.754, 12.848], [2.278, 19.234, 11.955], [2.278, 22.193, 11.955], [2.278, 1.48, 11.955], [2.278, 4.438, 11.955], [2.278, 7.398, 11.955], [2.278, 10.357, 11.955], [2.278, 13.316, 11.955], [2.278, 16.275, 11.955], [0.0, 19.234, 10.271], [0.0, 22.193, 10.271], [0.0, 1.48, 10.271], [0.0, 4.438, 10.271], [0.0, 7.398, 10.271], [0.0, 10.357, 10.271], [0.0, 13.316, 10.271], [0.0, 16.275, 10.271], [2.278, 17.754, 9.422], [2.278, 20.713, 9.422], [2.278, 23.672, 9.422], [2.278, 2.959, 9.422], [2.278, 5.918, 9.422], [2.278, 8.877, 9.422], [2.278, 11.836, 9.422], [2.278, 14.795, 9.422], [0.0, 17.754, 7.823], [0.0, 20.713, 7.823], [0.0, 0.0, 7.823], [0.0, 2.959, 7.823], [0.0, 5.918, 7.823], [0.0, 8.877, 7.823], [0.0, 11.836, 7.823], [0.0, 14.795, 7.823], [2.278, 16.275, 7.0], [2.278, 19.234, 7.0], [2.278, 22.193, 7.0], [2.278, 1.48, 7.0], [2.278, 4.438, 7.0], [2.278, 7.398, 7.0], [2.278, 10.357, 7.0], [2.278, 13.316, 7.0]]}, "structure_after_dft": {"cell_A": [[4.556, 0.0, 0.0], [0.0, 23.672, 0.0], [0.0, 0.0, 32.237]], "symbols": ["I", "Pb", "I", "I", "Pb", "I", "I", "Pb", "I", "I", "Pb", "I", "I", "Pb", "I", "I", "Pb", "I", "Ti", "Ti", "Ti", "Ti", "Ti", "Ti", "Ti", "Ti", "Ti", "Ti", "Ti", "Ti", "Ti", "Ti", "Ti", "Ti", "Ti", "Ti", "Ti", "Ti", "Ti", "Ti", "Ti", "Ti", "Ti", "Ti", "Ti", "Ti", "Ti", "Ti", "Ti", "Ti", "Ti", "Ti", "Ti", "Ti", "Ti", "Ti", "Ti", "Ti", "Ti", "Ti", "Ti", "Ti", "Ti", "Ti", "Ti", "Ti", "Ti", "Ti", "Ti", "Ti", "Ti", "Ti", "Ti", "Ti", "Ti", "Ti", "Ti", "Ti", "Ti", "Ti", "Ti", "Ti", "Ti", "Ti", "Ti", "Ti", "Ti", "Ti", "Ti", "Ti", "Ti", "Ti", "Ti", "Ti", "Ti", "Ti", "Ti", "Ti"], "positions_A": [[2.645, 20.907, 24.21], [2.31, 25.263, 21.902], [4.849, 22.484, 20.381], [4.583, 24.638, 23.859], [6.788, 28.322, 22.842], [9.013, 27.785, 20.431], [4.523, 28.821, 24.99], [3.982, 31.145, 22.842], [6.217, 31.082, 19.913], [6.464, 32.752, 24.202], [6.813, 37.122, 21.767], [8.789, 34.272, 20.358], [4.541, 36.476, 23.728], [2.33, 40.154, 22.816], [4.661, 39.676, 20.397], [4.592, 40.637, 24.971], [5.132, 42.972, 22.84], [7.442, 42.952, 19.91], [0.057, 0.045, 17.956], [-0.007, 2.91, 17.936], [0.169, 5.884, 17.989], [0.138, 8.904, 17.984], [-0.058, 11.884, 17.954], [0.007, 14.743, 17.927], [-0.172, 17.742, 17.985], [-0.14, 20.76, 17.988], [2.275, 22.212, 17.008], [2.291, 1.478, 17.075], [2.295, 4.427, 17.011], [2.351, 7.388, 17.154], [2.281, 10.366, 17.009], [2.264, 13.312, 17.086], [2.26, 16.272, 17.008], [2.202, 19.24, 17.153], [0.0, 22.193, 15.475], [0.0, 1.48, 15.475], [0.0, 4.438, 15.475], [0.0, 7.398, 15.475], [0.0, 10.357, 15.475], [0.0, 13.316, 15.475], [0.0, 16.275, 15.475], [0.0, 19.234, 15.475], [2.278, 20.713, 14.589], [2.278, 23.672, 14.589], [2.278, 2.959, 14.589], [2.278, 5.918, 14.589], [2.278, 8.877, 14.589], [2.278, 11.836, 14.589], [2.278, 14.795, 14.589], [2.278, 17.754, 14.589], [0.0, 20.713, 12.912], [0.0, 0.0, 12.912], [0.0, 2.959, 12.912], [0.0, 5.918, 12.912], [0.0, 8.877, 12.912], [0.0, 11.836, 12.912], [0.0, 14.795, 12.912], [0.0, 17.754, 12.912], [2.278, 19.234, 12.058], [2.278, 22.193, 12.058], [2.278, 1.48, 12.058], [2.278, 4.438, 12.058], [2.278, 7.398, 12.058], [2.278, 10.357, 12.058], [2.278, 13.316, 12.058], [2.278, 16.275, 12.058], [0.0, 19.234, 10.366], [0.0, 22.193, 10.366], [0.0, 1.48, 10.366], [0.0, 4.438, 10.366], [0.0, 7.398, 10.366], [0.0, 10.357, 10.366], [0.0, 13.316, 10.366], [0.0, 16.275, 10.366], [2.278, 17.754, 9.522], [2.278, 20.713, 9.522], [2.278, 23.672, 9.522], [2.278, 2.959, 9.522], [2.278, 5.918, 9.522], [2.278, 8.877, 9.522], [2.278, 11.836, 9.522], [2.278, 14.795, 9.522], [0.0, 17.754, 7.88], [0.0, 20.713, 7.88], [0.0, 0.0, 7.88], [0.0, 2.959, 7.88], [0.0, 5.918, 7.88], [0.0, 8.877, 7.88], [0.0, 11.836, 7.88], [0.0, 14.795, 7.88], [2.278, 16.275, 7.061], [2.278, 19.234, 7.061], [2.278, 22.193, 7.061], [2.278, 1.48, 7.061], [2.278, 4.438, 7.061], [2.278, 7.398, 7.061], [2.278, 10.357, 7.061], [2.278, 13.316, 7.061]]}}], "notes_on_the_results": {"notes": ["in the first cell, the atoms of the sheet's lowest plane lie from 1.94 to 2.47 Å over the contact's top plane, and the barriers are means over places that differ by up to 0.62 eV", "in the second cell, the atoms of the sheet's lowest plane lie from 1.95 to 2.47 Å over the contact's top plane, and the barriers are means over places that differ by up to 0.64 eV", "a bond in the sheet has changed by over 10%, so the barriers only say where the free sheet's edges would lie"]}, "run_times": ["starting structure from the learned potential PET-MAD, 2 runs (82 to 98 atoms): 72 to 107 s each on 16 vCPUs (AMD EPYC, Intel Xeon).", "r²SCAN+rVV10 relaxation in our DFT code (82 atoms): 2,536 s on 16 vCPUs (AMD EPYC).", "r²SCAN+rVV10 single point in our DFT code, 2 runs (82 to 98 atoms): 199 to 249 s each on 60 vCPUs (AMD EPYC, Intel Xeon).", "r²SCAN+rVV10 single points on the whole and its two parts in our DFT code (82 atoms): 537 s on 16 vCPUs (AMD EPYC).", "r²SCAN+rVV10 relaxation in our DFT code (98 atoms): 1,713 s on 60 vCPUs (AMD EPYC).", "r²SCAN+rVV10 single points on the whole and its two parts in our DFT code (98 atoms): 475 s on 60 vCPUs (AMD EPYC).", "HSE06 run on the free sheet of PbI₂ for its spin–orbit shifts, without the coupling, started from r²SCAN, in our DFT code (3 atoms): 760 s on 16 vCPUs (Intel Xeon).", "HSE06 run on the free sheet of PbI₂ for its spin–orbit shifts, with the coupling, started from r²SCAN, in our DFT code (3 atoms): 3,174 s on 16 vCPUs (Intel Xeon)."]}